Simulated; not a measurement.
{"formula": "Ca3Al3SbSi2O14", "space_group": "P321", "property": "Bader charges", "method": {"name": "r²SCAN, with Bader's analysis of the density", "program": "our DFT code", "known_error": "In our tests on over 100 crystals, our DFT code's and VASP's mean charges of an element differed by 0.01 e in the median, and by about 0.3 e at most, in perchlorates, where our DFT code's match a calculation with all the electrons."}, "notes": ["Sites are numbered by element in the order of the structure's list, and are given only where an element's atoms differ by 0.05 e or more.", "A Bader charge is not an oxidation state: in a salt it's usually smaller, and in an alloy it also counts how the atoms share the space.", "Our own script averages the atoms' charges, and gives any maximum of the density on a bond between two like atoms of a non-metal or metalloid to those atoms.", "The values leave out spin–orbit coupling.", "The remaining notes are on the crystal's structure and ground state.", "The gap in r²SCAN is typically 20 to 30% too narrow, by our tests."], "structure": {"cell": {"a": 8.019, "c": 4.92}, "sites": [["Ca", "3e", 0.4254, 0, 0], ["Al", "3f", 0.7441, 0, 0.5], ["Sb", "1a", 0, 0, 0], ["Si", "2d", "1/3", "2/3", 0.4586], ["O", "2d", "1/3", "2/3", 0.7836], ["O", "6g", 0.0928, 0.227, 0.7608], ["O", "6g", 0.1562, 0.6849, 0.323]], "relaxed_in": "r²SCAN", "starting_structure": "a calculated one from the Materials Cloud three-dimensional crystals database, as copied in the data set Massive Atomic Diversity"}, "values": {"mean_charges_e": {"Ca": 1.67, "Al": 2.57, "Sb": 3.11, "Si": 3.31, "O": -1.6}, "charges_of_unlike_sites_e": {"O1": -1.64, "O2": -1.5, "O3": -1.69}, "mean_basin_volumes_Å3": {"Ca": 12.4, "Al": 3.5, "Sb": 8.6, "Si": 2.8, "O": 15.2}}, "ground_state": {"method": "r²SCAN", "program": "our DFT code", "energy_above_hull_meV_per_atom": 2, "magnetic_order": "none"}, "run_times": {"this_property": ["Our DFT code, r²SCAN single point with Bader charges (23 atoms, 180 k-points): 38 s on 4 vCPUs (AMD EPYC)."]}}